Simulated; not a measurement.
{"formula": "Fr2TcCl6", "space_group": "Fm-3m", "property": "lattice thermal conductivity", "of": {"temperature_K": 600}, "method": {"name": "the phonons' Boltzmann equation with three-phonon, four-phonon and isotope scattering but none by spins, and wave-like tunnelling between branches, on forces from r²SCAN+rVV10", "program": "The DFT code, phono3py 4.13 and FourPhonon 1.3, with our own scripts for the force constants", "known_error": "In our tests near 300 K, some in PBEsol, crystals that were too anharmonic for this method or had imaginary modes came out at 0.3 to 4 times the measured value."}, "notes": ["The crystal is taken as perfectly ordered, and any mixing of its elements on one kind of site, as in a solid solution, would usually lower the conductivity, and greatly if their masses differ widely.", "Fr and Tc are each taken as one isotope, and the defects that radioactive decay leaves in a real crystal, which lower its conductivity, are left out.", "Wavevectors q are in the reciprocal axes of the conventional cell.", "The vibrations are calculated without spin–orbit coupling, which can shift them with such heavy atoms.", "The remaining notes are on the crystal's structure and ground state.", "Nearly all the compounds of Fr from which the hull is built are copies of like elements' compounds, so a missing competing phase is likelier than usual.", "Without a U, the gap in r²SCAN+rVV10 of a compound with moments on an open d shell can be several times too narrow.", "r²SCAN+rVV10 can choose the wrong magnetic order, or give one to a crystal that really has none."], "caution": "Some of these results are doubtful; see the notes after them.", "values": {"conductivity_W_per_m_K": null}, "structure": {"cell": {"a": 10.322}, "sites": [["Fr", "8c", 0.25, 0.25, 0.25], ["Tc", "4a", 0, 0, 0], ["Cl", "24e", 0.2296, 0, 0]], "relaxed_in": "r²SCAN+rVV10", "starting_structure": "a guess, made by putting other elements into another crystal's structure, with its cell estimated from like compounds, by learned potentials and a fit to DFT's volumes"}, "ground_state": {"method": "r²SCAN+rVV10", "program": "dft", "energy_above_hull_meV_per_atom": 0, "magnetic_order": "antiferromagnetic"}, "notes_on_the_results": {"notes": ["The conductivity isn't settled, since in displacements as large as thermal motion's at 600 K the cubic forces are 31.7% of the harmonic ones, and we trust force constants of the lattice at rest only up to 30%. The fitted force constants give no imaginary phonon.", "Its phonons' widths are on average 11.2% of their frequencies, where we trust this perturbation theory only up to 8%. Without four-phonon scattering, whose calculated rates are unsure once they are so high, the mean width would be 5.3%. The solution itself came to 0.55 W/(m K), as a mean over directions. That and the figures below may be far off, and count as no values. In our tests, crystals that were too anharmonic mostly came out at 0.4 to 0.9 times their measured conductivities, but CuI at 4 times. The force constants were fitted to the forces in 28 randomly displaced supercells, with Born charges found by perturbation theory with PBEsol+U, on the crystal as relaxed in that, with a U of 3.5 eV on Tc.", "The forces are those of the antiferromagnetic state that was calculated, at 0 K. Its spins then have less symmetry than the crystal, so the fit averages the force constants over their domains, and misses the harmonic forces by 0.7%. Heat that the spins carry is left out, and so is their scattering of phonons. That scattering would lower the lattice's part, above all where the spins are disordered. In our test at 300 K, MnF₂, MnO and MnTe, and NiO and Fe₂O₃ with a U, came out at 0.7 to 1.4 times their measured conductivities, but Cr₂O₃ at 3.4 times.", "The heat capacity is 1.34 MJ/(m³ K). In displacements as large as classical thermal motion's, the cubic forces are 32% of the harmonic ones. The strongest bonds set that figure, which says little of a loosely held atom. Over all the modes, most of which carry little heat, the phonons' widths are on average 11.2% of their frequencies, and would be 5.3% without four-phonon scattering. Four-phonon collisions make 31% of the scattering of those that carry the heat.", "Half of the heat is carried by phonons below 24 cm⁻¹, and nine tenths below 42, in a spectrum that reaches 340 and whose widest gap runs from 184 to 267. Half is carried by free paths of over 11 nm, in modes that hold 0.99% of the heat capacity. Half is carried by phonons that are faster than 1.3 km/s, and half by those that live longer than 7.9 ps. These medians follow whichever modes still carry the heat, so more scattering can raise them.", "By frequency, in steps of 10 cm⁻¹ from zero, the shares of the heat are 12, 30, 27, 21, 3, 2 and 1%, with 5% above 70. By branch, counted from the lowest at each wavevector, the first 6 carry 32, 29, 28, 1, 1 and 3%, and the other 21 together 6%.", "These are the 8 modes with the largest shares of the heat on this mesh of 1,331 wavevectors, each with its number of equivalent wavevectors, its frequency, speed and lifetime, and their joint share: branch 3 at q = (1/11, 1/11, 1/11), ×8, 12 cm⁻¹, 2.4 km/s, 26 ps, 5.7%; branch 3 at q = (2/11, 0, 0), ×6, 13 cm⁻¹, 2.2 km/s, 27 ps, 3.4%; branch 1 at q = (3/11, 1/11, 1/11), ×24, 13 cm⁻¹, 1.4 km/s, 22 ps, 3.4%; branch 3 at q = (3/11, 1/11, 1/11), ×24, 22 cm⁻¹, 2.2 km/s, 8.2 ps, 3.3%; branch 1 at q = (2/11, 2/11, 0), ×12, 9 cm⁻¹, 1.1 km/s, 56 ps, 3.0%; branch 1 at q = (1/11, 1/11, 1/11), ×8, 6 cm⁻¹, 1.2 km/s, 53 ps, 2.9%; branch 2 at q = (1/11, 1/11, 1/11), ×8, 6 cm⁻¹, 1.2 km/s, 53 ps, 2.9%; branch 3 at q = (2/11, 2/11, 0), ×12, 19 cm⁻¹, 2.2 km/s, 12 ps, 2.6%. The modes nearest Γ also stand for the longer waves that the mesh misses, so their shares, and those of the lowest frequencies, depend on the mesh. The four-phonon rates are sampled at random, so the lifetime and share of a mode that is scattered mostly that way can be far off.", "It would be 49% higher without four-phonon scattering, the same with one isotope of each element, and the same by relaxation times, which treat every collision as resisting the flow. Tunnelling between modes gives 21% of it, or 0.11 W/(m K), which is left out of the shares of the heat above. Our own correction for the longest sound waves, which phono3py's mesh samples poorly, gives 8% of the conductivity. In grains of 100 nm, whose walls scatter every phonon, it is 0.47 W/(m K), or 85% as much. That includes 0.11 W/(m K) of tunnelling, which was calculated again with the walls' scattering added to the modes' widths. Of the heat in those grains, tunnelling aside, half is carried below 27 cm⁻¹ and nine tenths below 48, and the lowest three branches carry 88%. Tunnelling isn't calculated again for the mean values without four-phonon scattering and with one isotope of each element, but is held at 0.11 W/(m K).", "By the fitted force constants, the lowest optical mode at Γ is 45 cm⁻¹, with 99% of its kinetic energy on Fr; and the lowest mode of the waves that double the cell, at L, is 26 cm⁻¹, moving the atoms mostly across the wavevector, with 62% of its kinetic energy on Fr, 25% on Cl and 13% on Tc. Under 40 cm⁻¹ the fit can be off by tens of cm⁻¹, and can hide a weak instability. A mode can be low because its atoms are heavy, so these shares needn't show which atom is held most loosely.", "At 600 K its phonons are strongly damped. Heat then also shifts their frequencies, which is left out, and can change the value by a third or more.", "A separate calculation of its harmonic spectrum, by frozen waves, found no imaginary mode at its own wavevectors."]}, "run_times": {"this_property": ["Drawing of randomly displaced supercells: 1 s on 4 vCPUs (AMD EPYC).", "r²SCAN+rVV10 single point, 32 runs (spin-polarised): from 3.1 min (54 atoms, 2 k-points) to 15 min (90 atoms, 3 k-points) on 16 vCPUs (Intel Xeon), summing to 3.4 h.", "PBEsol+U single point, 2 runs (18 atoms, spin-polarised): 18 s (36 k-points) and 51 s (72 k-points) on 4 vCPUs (Intel Xeon).", "PBEsol+U relaxation (18 atoms, 36 k-points, spin-polarised, 4 steps): 44 s on 16 vCPUs (Intel Xeon).", "PBEsol+U single point with band energies, 2 runs (18 atoms, 72 k-points, spin-polarised): 24 s (bands at 23 k-points) and 27 s (bands at 29 k-points) on 16 vCPUs (Intel Xeon).", "PBEsol+U single point with band energies (18 atoms, 72 k-points, bands at 6 k-points, spin-polarised): 71 s on 4 vCPUs (Intel Xeon).", "PBEsol+U DFPT permittivity and Born charges with their ground state (18 atoms, 36 k-points, 144-point k-mesh for the field's response in a reduced basis, spin-polarised): 4.8 min on 16 vCPUs (Intel Xeon).", "phono3py and FourPhonon, phonon Boltzmann transport with three-phonon scattering and randomly sampled four-phonon processes, after a fit of force constants to given forces (9 atoms, 1,331 three-phonon q-points): 90 s on 16 vCPUs (AMD EPYC).", "Together these used 57 vCPU-hours."]}}